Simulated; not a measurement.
{"formula": "SrCa3Se4", "space_group": "Cmmm", "property": "electronic permittivity and Born charges", "method": {"name": "HSE06 perturbation theory, with the ions held, on the structure from r²SCAN+rVV10", "program": "dft", "known_error": "In our tests of HSE06 on 19 crystals without moments, the electronic permittivity was typically 2% from the measured one, and at worst 35% too low."}, "notes": ["The indices and the reflectance, at normal incidence, hold well below the gap and above the vibrations, and the polarisability is by Clausius and Mossotti's relation. A single permittivity is a mean over directions, and the single index and the reflectance follow from the mean electronic permittivity. The principal indices are listed lowest first, and the birefringence is their spread.", "Tensors have x along a and y in the plane of a and b, and a Born tensor is that of the atom at its site's listed position, with a row for each direction of the field. An element's sites are numbered in the structure's order.", "The structure's stability wasn't tested in HSE06.", "The remaining notes are on the crystal's structure and ground state.", "The gap in r²SCAN+rVV10 is typically 20 to 30% too narrow, by our tests."], "values": {"electronic_permittivity": 4.92, "refractive_index": 2.22, "principal_refractive_indices": [2.216, 2.219, 2.219], "birefringence": 0.003, "reflectance_below_the_gap": 0.143, "electronic_polarisability_Å3_per_formula_unit": 29.1, "electronic_permittivity_tensor": [[4.92, 0, 0], [0, 4.92, 0], [0, 0, 4.91]], "born_charges_e": [{"site": "Sr", "mean": 2.32, "tensor": [[2.38, 0, 0], [0, 2.32, 0], [0, 0, 2.27]]}, {"site": "Ca1", "mean": 2.26, "tensor": [[2.21, 0, 0], [0, 2.26, 0], [0, 0, 2.3]]}, {"site": "Ca2", "mean": 2.32, "tensor": [[2.32, -0.07, 0], [-0.07, 2.33, 0], [0, 0, 2.31]]}, {"site": "Se1", "mean": -2.3, "tensor": [[-2.28, 0, 0], [0, -2.35, 0], [0, 0, -2.27]]}, {"site": "Se2", "mean": -2.31, "tensor": [[-2.34, 0, 0], [0, -2.27, 0], [0, 0, -2.32]]}]}, "structure": {"cell": {"a": 8.481, "b": 11.99, "c": 4.239}, "sites": [["Sr", "2a", 0, 0, 0], ["Ca", "2b", 0.5, 0, 0], ["Ca", "4f", 0.25, 0.25, 0.5], ["Se", "4h", 0.2589, 0, 0.5], ["Se", "4i", 0, 0.2544, 0]], "relaxed_in": "r²SCAN+rVV10", "starting_structure": "a calculated one from the Alexandria database"}, "ground_state": {"method": "r²SCAN+rVV10", "program": "dft", "energy_above_hull_meV_per_atom": 12, "magnetic_order": "none"}, "run_times": {"this_property": ["HSE06 single point (8 atoms, 24 k-points): 15 s on 16 vCPUs (Intel Xeon).", "HSE06 DFPT permittivity and Born charges with their ground state (8 atoms, 24 k-points, 256-point k-mesh for the field's response in a reduced basis, 384-point k-mesh for the sum of the electric susceptibility, 12-point k-mesh for the exact exchange in that response): 23 min on 32 vCPUs (Intel Xeon).", "Together these used 12 vCPU-hours."]}}